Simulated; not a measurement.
{"formula": "BaO", "space_group": "Fm-3m", "property": "point defect", "of": {"defect": "S on O's site"}, "method": {"name": "HSE06 supercell at one k-point, with the atoms held where r²SCAN left them after a search in PBEsol, and corrected for its size", "program": "VASP 6.6.1, with our DFT code for the band gap and the permittivities, and pydefect 0.10.1 for the correction", "known_error": "This sort of defect wasn't checked systematically, but donors' levels deeper than 0.1 eV were 0.3 eV from measured ones on average, and anion vacancies' 0.5 eV."}, "notes": ["An electron that might trap itself beside it wasn't sought. Only the nearest neighbours are listed, so longer bonds may be left out.", "The remaining notes are on the crystal's structure and ground state.", "The gap in r²SCAN is typically 20 to 30% too narrow, by our tests."], "caution": "Some of these results are doubtful; see the notes after them.", "values": {"host_band_gap_eV": 3.32, "stable_charges": [2, 0], "transition_levels": [{"charges": "+2/0", "above_valence_band_eV": 0.43, "below_conduction_band_eV": 2.9}]}, "structure": {"cell": {"a": 5.544}, "sites": [["Ba", "4a", 0, 0, 0], ["O", "4b", 0.5, 0.5, 0.5]], "relaxed_in": "r²SCAN", "starting_structure": "a measured one from the Crystallography Open Database"}, "ground_state": {"method": "r²SCAN", "program": "our DFT code", "energy_above_hull_meV_per_atom": 0, "magnetic_order": "none"}, "notes_on_the_results": {"notes": ["Charges from +2 to −2 were calculated, in a supercell of 54 atoms whose images lie 11.8 Å apart. There, at one mean-value k-point, away from Γ, VASP relaxed 14 defect structures with PBEsol, and then, with r²SCAN, the best at each charge that the defect held. A relaxation stops, often at its first step in the second functional, once it is predicted to gain under 4 meV more in the first or 8 meV in the second, and that gain is counted. One that runs out of steps may have up to 50 meV left. The size correction (after Kumagai and Oba) uses a static permittivity of 59.", "VASP then ran HSE06 on three of the defect's structures and on the perfect cell, with the atoms held. Those are the states that were stable in r²SCAN or might become so, and the hybrid hasn't tested any other charge. The valence-band top is the perfect cell's highest level, moved by r²SCAN's step from its k-point to the true top, and the gap of 3.3 eV is HSE06's by our DFT code.", "As the Fermi level rises through the gap, the defect's charge goes from +2 to 0. (+2/0) lies 0.43 eV above the valence-band top and 2.90 eV below the conduction-band bottom. It takes more than one electron at once (negative U), and there the charge +1 lies 0.50 eV higher. No negative state was found to be stable in the gap.", "Counting from the valence-band top, the study from r²SCAN's energies, in the same gap, has (+2/0) at 0.40 eV.", "At a charge of 0, it has 6 Ba at 2.96 Å, where O had 6 Ba at 2.77 Å. At a charge of +2, it has 1 O at 1.70 Å and 2 Ba at 2.91 Å, where O had 6 Ba at 2.77 Å (of which 4 Ba are now 3.02 to 3.21 Å away), and lies 0.5 Å off the site, and one O atom has moved 1.7 Å towards the defect's site.", "HSE06 often makes so wide a gap too narrow, by a few tenths of an eV or, in the widest, by over 2 eV, so levels may lie further from one edge or both than is given, and one just inside the true gap may be missed."]}, "run_times": {"this_property": ["Our DFT code, r²SCAN single point (2 atoms, 6×6×6 k-mesh): 3 s on 4 vCPUs (Intel Xeon).", "Our DFT code, HSE06 single point (2 atoms, 6×6×6 k-mesh): 3 s on 16 vCPUs (AMD EPYC).", "Our DFT code, r²SCAN single point with band energies (2 atoms, 432 k-points, bands at 4 k-points): 3 s on 4 vCPUs (Intel Xeon).", "Our DFT code, r²SCAN DFPT Γ-point phonons, permittivity and Born charges with their ground state (2 atoms, 7×7×7 k-mesh, further k-points of its own for the field's response): 7 s on 4 vCPUs (Intel Xeon).", "pydefect, finite-size charge corrections, 18 runs: 1 to 3 s each on 4 vCPUs (AMD EPYC), summing to 33 s.", "Its runs, timed or not, include those on the perfect crystal, and the semilocal search for the defect's structures."]}}